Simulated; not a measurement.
{"formula": "La8Co2Pt3", "space_group": "C2/m", "property": "Bader charges", "method": {"name": "r²SCAN, with Bader's analysis of the density", "program": "our DFT code", "known_error": "In our tests on over 100 crystals, our DFT code's and VASP's mean charges of an element differed by 0.01 e in the median, and by about 0.3 e at most, in perchlorates, where our DFT code's match a calculation with all the electrons."}, "notes": ["Sites are numbered by element in the order of the structure's list, and are given only where an element's atoms differ by 0.05 e or more.", "A Bader charge is not an oxidation state: in a salt it's usually smaller, and in an alloy it also counts how the atoms share the space.", "Our own script averages the atoms' charges, and gives any maximum of the density on a bond between two like atoms of a non-metal or metalloid to those atoms.", "Electrons between the atoms, as in an electride, count as an atom's unless the density has a maximum there.", "The values leave out spin–orbit coupling.", "The remaining notes are on the crystal's structure and ground state.", "r²SCAN puts the magnetic metals Cr, Fe and Co too low in energy beside many of their compounds, so one that has been made can seem unstable, most of all where that element is among its competing phases."], "structure": {"cell": {"a": 14.551, "b": 8.391, "c": 7.047, "beta": 109.43}, "sites": [["La", "4i", 0.1249, 0, 0.7386], ["La", "4i", 0.3648, 0, 0.2806], ["La", "8j", 0.133, 0.2418, 0.2665], ["Co", "4i", 0.2534, 0, 0.5027], ["Pt", "2a", 0, 0, 0], ["Pt", "4h", 0, 0.2526, 0.5]], "relaxed_in": "r²SCAN", "starting_structure": "a calculated one from the Alexandria database"}, "values": {"mean_charges_e": {"La": 1.05, "Co": -1.56, "Pt": -1.75}, "charges_of_unlike_sites_e": {"La1": 1.12, "La2": 0.89, "La3": 1.09, "Pt1": -1.7, "Pt2": -1.78}, "mean_basin_volumes_Å3": {"La": 31.3, "Co": 26.7, "Pt": 33.8}}, "ground_state": {"method": "r²SCAN", "program": "our DFT code", "energy_above_hull_meV_per_atom": 113, "magnetic_order": "none"}, "run_times": {"this_property": ["Our DFT code, r²SCAN single point with Bader charges (13 atoms, 216 k-points): 46 s on 16 vCPUs (Intel Xeon)."]}}